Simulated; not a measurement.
{"formula": "LiGaCl4", "space_group": "P2_1/c", "property": "orbital make-up of the electronic states", "method": {"name": "r²SCAN, with Löwdin's projections of the states", "program": "our DFT code", "known_error": "In our tests on 61 crystals, our DFT code and VASP agreed within 0.05 eV on a centre and 1 point on a share nine times in ten, but another choice of orbitals often changes a share by 10 to 60% of itself, and typically moves a centre by 0.1 eV, or by 0.3 for an early metal's d and 0.7 for a metal's p."}, "notes": ["Our DFT code projects the states on free atoms' orbitals, made orthogonal by Löwdin's method, and our own script averages over energy, so counts and shares are approximate.", "A shell's centre is the mean energy of the middle 80% of its filled states, over all its element's atoms, and its marks are the means around their 10% and 90% points. Its count includes its share of the bonds, so a formally empty shell has one too.", "Energies are from the valence-band top, and states are counted down to −17 eV. A shell may have gaps between its marks, so its centre is a mean and needn't be a level. Weight in a distant band can pull a mark far out, and the centre too.", "The shares of the highest filled and the lowest empty state are means over any states that are degenerate with them. Those within 0.3 eV can differ, since a flatter band nearby can outweigh that state.", "The rest of the states lies in shells that aren't named, such as most elements' outer s, or in no orbital, as between the atoms. Most metals' empty p shells aren't projected on, so their neighbours' counts and shares take in part of that weight.", "The remaining notes are on the crystal's structure and ground state.", "The gap of a halide in r²SCAN is typically 25 to 35% too narrow, by our tests."], "values": {"filled_shells": {"Ga 4s": {"electrons_per_atom": 0.9, "centre_eV": -7.28, "lower_mark_eV": -14.3, "upper_mark_eV": -4.8}, "Ga 4p": {"electrons_per_atom": 1.5, "centre_eV": null, "lower_mark_eV": null, "upper_mark_eV": -1.9}, "Cl 3p": {"electrons_per_atom": 5.5, "centre_eV": -1.21, "lower_mark_eV": -3.2, "upper_mark_eV": -0.2}}, "shares_within_0.3_eV_of_the_valence_band_top_percent": {"Cl 3p": 99, "the rest": 1}, "shares_within_0.3_eV_of_the_conduction_band_bottom_percent": {"Ga 4s": 42, "Cl 3p": 30, "Ga 4p": 2, "the rest": 27}, "shares_of_the_highest_filled_state_percent": {"Cl 3p": 99, "the rest": 1}, "shares_of_the_lowest_empty_state_percent": {"Ga 4s": 38, "Cl 3p": 26, "Ga 4p": 1, "the rest": 35}}, "structure": {"cell": {"a": 7.026, "b": 6.546, "c": 12.919, "beta": 92.95}, "sites": [["Li", "4e", 0.1488, 0.019, 0.3683], ["Ga", "4e", 0.2987, 0.1734, 0.6021], ["Cl", "4e", 0.0699, 0.1894, 0.1903], ["Cl", "4e", 0.1871, 0.6358, 0.0674], ["Cl", "4e", 0.3096, 0.1819, 0.9509], ["Cl", "4e", 0.432, 0.6767, 0.8086]], "relaxed_in": "r²SCAN", "starting_structure": "a calculated one from the Materials Project"}, "ground_state": {"method": "r²SCAN", "program": "our DFT code", "energy_above_hull_meV_per_atom": 0, "magnetic_order": "none"}, "notes_on_the_results": {"notes": ["Part of Ga 4p lies far down, among the s bands, which pull its lower mark down to −14.3 eV, and can pull its centre too, which comes out at −6.58 eV, so neither is given as a value."]}, "run_times": {"this_property": ["Our DFT code, r²SCAN single point with density of states (24 atoms, 48 k-points, 360-point k-mesh for the density of states): 38 s on 16 vCPUs (AMD EPYC)."]}}